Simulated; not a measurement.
{"formula": "Y3CuGeS7", "space_group": "P6_3", "property": "Seebeck coefficient against doping and temperature", "of": {"carriers": "holes"}, "method": {"name": "Boltzmann equation at a constant relaxation time, on HSE06's bands with spin–orbit coupling, as our own script fitted them to its levels and r²SCAN's", "program": "The DFT code and BoltzTraP2 26.3.1", "known_error": "In our only tests with gaps over 1 eV in r²SCAN, on three oxides and TiCoSb, whose gaps reach 2.2 eV, it fell short of all 14 measured coefficients, typically by a third. Our checks add no k-points between the lines that a note describes, so a value can occasionally be off by several times what they show, above all where many bands cross near an edge, as in a supercell."}, "notes": ["Each mass is that of one parabolic band with as many holes and the same conductivity or Seebeck coefficient.", "The values without an axis are for grains of all orientations side by side.", "While one sign of carrier conducts, the coefficient depends on how the relaxation time changes with energy, and not on its length. The second set of values has scattering in proportion to the density of states, which in doped crystals missed measurements by more, nearly always falling short, and sometimes had the wrong sign.", "The highest power factor is sought among the dopings of 10¹⁷ to 10²¹ per cm³ that give the coefficient the carriers' own sign, and leave the Fermi level within 0.5 eV of the gap.", "Doping only moves the Fermi level in the static crystal's bands, which is crude at 10²¹ per cm³. Phonon drag and polarons are left out, and whether the crystal can be so doped or so heated isn't calculated.", "The remaining notes are on the crystal's structure and ground state.", "r²SCAN puts Cu's and Ag's filled d levels too high, so such a compound's gap is typically 0.6 to 1.1 eV too narrow, and can close."], "structure": {"cell": {"a": 9.844, "c": 5.855}, "sites": [["Y", "6c", 0.1359, 0.3582, 0], ["Cu", "2a", 0, 0, 0.0673], ["Ge", "2b", "1/3", "2/3", 0.4185], ["S", "2b", "1/3", "2/3", 0.7929], ["S", "6c", 0.0987, 0.577, 0.2593], ["S", "6c", 0.1013, 0.2581, 0.5462]], "relaxed_in": "r²SCAN", "starting_structure": "a calculated one from the Materials Project"}, "values": {"net_doping_per_cm3": [1e+18, 1e+19, 1e+20, 1e+21], "seebeck_coefficient_microvolt_per_K": {"300 K": [564, 367, 180, 52], "600 K": [657, 459, 264, 92], "900 K": [706, 508, 311, 123]}, "seebeck_coefficient_with_scattering_by_density_of_states_microvolt_per_K": {"300 K": [508, 310, 122, -4], "600 K": [594, 396, 200, 30], "900 K": [648, 450, 253, 68]}, "seebeck_coefficient_by_axis_microvolt_per_K": {"a": {"300 K": [563, 366, 179, 46], "600 K": [652, 454, 259, 83], "900 K": [698, 500, 303, 113]}, "c": {"300 K": [574, 377, 189, 91], "600 K": [692, 494, 301, 138], "900 K": [750, 552, 355, 170]}}, "conductivity_over_relaxation_time_1e18_per_ohm_m_s": {"300 K": [0.025, 0.25, 2.3, 13], "600 K": [0.016, 0.16, 1.5, 10], "900 K": [0.011, 0.11, 1.1, 7.8]}, "conductivity_over_relaxation_time_by_axis_1e18_per_ohm_m_s": {"a": {"300 K": [0.033, 0.33, 3.0, 17], "600 K": [0.021, 0.21, 2.0, 13], "900 K": [0.014, 0.14, 1.3, 9.6]}, "c": {"300 K": [0.0079, 0.078, 0.74, 5.5], "600 K": [0.0061, 0.061, 0.59, 5.0], "900 K": [0.005, 0.05, 0.49, 4.3]}}, "fermi_level_below_the_valence_band_top_eV": {"300 K": [-0.11, -0.05, 0.02, 0.14], "600 K": [-0.28, -0.16, -0.04, 0.12], "900 K": [-0.49, -0.31, -0.13, 0.08]}, "conductivity_mass_in_electron_masses": {"300 K": [1.1, 1.1, 1.2, 2.2], "600 K": [1.7, 1.8, 1.8, 2.8], "900 K": [2.6, 2.6, 2.7, 3.6]}, "seebeck_mass_in_electron_masses": {"300 K": [1.7, 1.7, 1.7, 1.8], "600 K": [1.8, 1.8, 1.8, 1.6], "900 K": [1.7, 1.7, 1.7, 1.6]}, "highest_power_factor_over_relaxation_time_1e10_W_per_m_K2_s": {"300 K": 7.4, "600 K": 13, "900 K": 15}, "doping_at_that_power_factor_per_cm3": {"300 K": 1e+20, "600 K": 3e+20, "900 K": 4e+20}, "seebeck_coefficient_at_that_power_factor_microvolt_per_K": {"300 K": 160, "600 K": 179, "900 K": 190}, "gap_of_these_bands_eV": 2.86}, "ground_state": {"method": "r²SCAN", "program": "dft", "energy_above_hull_meV_per_atom": 0, "magnetic_order": "none"}, "notes_on_the_results": {"notes": ["The bands are r²SCAN's, corrected by a fit to HSE06's own levels at 46 k-points. Near the edges the fit misses a point that is left out of it by about 10 meV, on average.", "The bands have a gap of 2.86 eV, against a gap of 2.12 eV in r²SCAN with spin–orbit coupling.", "Within 0.3 eV of their top, the valence bands have maxima at a point near k = (0, 0, 0.28) (2 valleys), at Γ (one valley, in one spin–orbit branch, 0.10 eV lower) and at A (one valley, 0.10 eV lower). Here k is in the reciprocal axes of the conventional cell. Valleys with a barrier of under 15 meV between them count as one. Where the coupling parts the spins, a valley that is named for a point may lie beside it. Where two bands cross, the interpolation can make the crossing look like a valley.", "The sums count the calculated bands' states within 1.2 eV of the band edges, with BoltzTraP2's limit on the Fermi function's argument (fd._FD_XMAX) set to 60. For the second set, our script finds the mean squared velocity at each energy in bins of 0.005 meV, on up to eight randomly shifted k-meshes.", "BoltzTraP2 interpolated the bands from 291 k-points that symmetry leaves distinct, and misses further points near the edges by about 2 meV. The crystal's lattice planes lie up to 8.5 Å apart, so each k-point near a band edge was put on a line of 16 across the zone, at right angles to those planes. As a check, the sums were repeated with lines of half as many, with other random shifts. That changes the given tables of Seebeck coefficients and conductivities by 1% or less, with a coefficient's size taken as at least 86 μV/K and at most 500."]}, "run_times": {"this_property": ["r²SCAN+SOC single point with band energies, 6 runs (24 atoms, 36 k-points): from 31 s (bands at 4 k-points) to 2.1 min (bands at 68 k-points) on 16 vCPUs (Intel Xeon), summing to 6.2 min.", "Gaussian-process model of a hybrid's correction to the bands, 4 runs: 1 to 3 s each on 4 vCPUs (AMD EPYC), summing to 7 s.", "HSE06+SOC single point with band energies, 7 runs (24 atoms, 12 k-points, bands at 6 k-points, light settings): 8.7 to 13 min each on 32 vCPUs (Intel Xeon), summing to 68 min.", "r²SCAN+SOC single point with band energies, 3 runs (24 atoms, 36 k-points, bands at 69 k-points): 3.9 to 5.2 min each on 16 vCPUs (Intel Xeon), summing to 14 min.", "BoltzTraP2, band interpolation and Boltzmann transport, 2 runs (24 atoms, 36 bands): 21 s (194 irreducible k-points) and 32 s (291 irreducible k-points) on 4 vCPUs (AMD EPYC).", "BoltzTraP2, band interpolation and search for valleys (24 atoms, 36 bands, 90 irreducible k-points): 2 s on 4 vCPUs (AMD EPYC).", "Together these used 42 vCPU-hours."]}}